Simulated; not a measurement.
{"formula": "Na2Mg2(SO4)3", "space_group": "C2/c", "property": "Bader charges", "method": {"name": "r²SCAN, with Bader's analysis of the density", "program": "our DFT code", "known_error": "In our tests on over 100 crystals, our DFT code's and VASP's mean charges of an element differed by 0.01 e in the median, and by about 0.3 e at most, in perchlorates, where our DFT code's match a calculation with all the electrons."}, "notes": ["A Bader charge is not an oxidation state: in a salt it's usually smaller, and in an alloy it also counts how the atoms share the space.", "Our own script averages the atoms' charges, and gives any maximum of the density on a bond between two like atoms of a non-metal or metalloid to those atoms.", "The remaining notes are on the crystal's structure and ground state.", "The gap in r²SCAN is typically 20 to 30% too narrow, by our tests."], "structure": {"cell": {"a": 15.098, "b": 8.657, "c": 8.779, "beta": 124.15}, "sites": [["Na", "4c", 0.25, 0.25, 0], ["Na", "4e", 0, 0.6026, 0.25], ["Mg", "8f", 0.1021, 0.2429, 0.5548], ["S", "4e", 0, 0.9507, 0.25], ["S", "8f", 0.1447, 0.3938, 0.237], ["O", "8f", 0.0505, 0.3424, 0.0571], ["O", "8f", 0.0563, 0.0445, 0.4166], ["O", "8f", 0.0798, 0.1525, 0.752], ["O", "8f", 0.1295, 0.3557, 0.3841], ["O", "8f", 0.1533, 0.4351, 0.7375], ["O", "8f", 0.2404, 0.3219, 0.2639]], "relaxed_in": "r²SCAN", "starting_structure": "a calculated one from the Materials Project"}, "values": {"mean_charges_e": {"Na": 0.9, "Mg": 1.8, "S": 4.14, "O": -1.48}, "mean_basin_volumes_Å3": {"Na": 8.6, "Mg": 4.7, "S": 3.4, "O": 16.2}}, "ground_state": {"method": "r²SCAN", "program": "our DFT code", "energy_above_hull_meV_per_atom": 0, "magnetic_order": "none"}, "notes_on_the_results": {"notes": ["The basins leave out 3% of the cell, where the density is under 0.001 electrons per bohr³."]}, "run_times": {"this_property": ["Our DFT code, r²SCAN single point with Bader charges (38 atoms, 96 k-points): 24 s on 16 vCPUs (Intel Xeon)."]}}